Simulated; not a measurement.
{"formula": "CsCaPdF6", "space_group": "Imma", "property": "relaxed structure and formation energy", "method": {"name": "r²SCAN", "program": "dft", "known_error": "On oxides and halides in our tests, it missed measured formation enthalpies by 0.07 eV per atom and volumes by 1% on average. Its competing phases and elements may have used any of our builds. Put on one zero, their energies agreed within 0.13 meV per atom in nine of ten, but about one magnetic run in fifty ended in another state."}, "notes": ["The hull is built from a list of measured and predicted phases of these elements, in the same method. Most of those were relaxed by a learned potential and then loosely by DFT, which in a few left the potential's cell as it was.", "In our tests the cohesive energies of 22 transition metals missed by 0.4 eV per atom on average, and a compound carries its elements' errors in proportion.", "A label such as F1 counts that element's sites, in the structure's order.", "The formation energy is relative to bcc Cs, fcc Ca, fcc Pd (ferromagnetic in r²SCAN, unlike the real metal; the moments lower that metal by about 10 meV per Pd atom) and F₂ molecules.", "Our list of phases has no other structure of this formula, so none was compared.", "r²SCAN can choose the wrong magnetic order, or give one to a crystal that really has none."], "caution": "Some of these results are doubtful; see the notes after them.", "values": {"formation_energy_eV_per_atom": -2.777, "energy_above_hull_meV_per_atom": 53, "cohesive_energy_eV_per_atom": 4.13, "band_gap_eV": 1.41, "gap_is_direct": false, "least_direct_gap_eV": 1.42, "density_g_per_cm3": 4.21, "volume_Å3_per_atom": 17.24, "magnetic_order": "antiferromagnetic", "kind_of_order_is_decided_in_this_method": true, "net_moment_μB_per_formula_unit": 0.0, "dimensions_of_bonding": 3, "is_polar": false, "nearest_neighbours_Å": {"Pd–F": 1.96, "Ca–F": 2.2, "Cs–F": 2.97}, "neighbours": {"Cs": "9 F (1 at 2.97, 4 at 3.07 and 4 at 3.23 Å)", "Ca": "8 F (2 at 2.20, 4 at 2.46 and 2 at 2.62 Å)", "Pd": "6 F (4 at 1.96 and 2 at 2.13 Å) [PdF₆ octahedron, angles 79 to 101°]", "F1": "2 Ca at 2.20 Å (120° apart) and 1 Cs at 2.97 Å", "F2": "2 Pd at 2.13 Å (139° apart) and 2 Ca at 2.62 Å", "F3": "1 Pd at 1.96 Å, 1 Ca at 2.46 Å and 2 Cs at 3.07 and 3.23 Å"}, "shortest_distances_of_other_pairs_Å": {"Ca–Pd": 3.76, "Ca–Ca": 3.8}, "lowest_mixture_of_other_formulas": [{"formula": "Cs2PdF6", "space_group": "Fm-3m", "share_of_atoms": 0.5, "formation_energy_eV_per_atom": -2.358, "structure_is_from": "the Materials Project"}, {"formula": "CaF2", "space_group": "Fm-3m", "share_of_atoms": 0.333, "formation_energy_eV_per_atom": -4.245, "structure_is_from": "the Materials Project"}, {"formula": "PdF2", "space_group": "Pa-3", "share_of_atoms": 0.167, "formation_energy_eV_per_atom": -1.412, "structure_is_from": "the Materials Project"}], "energy_above_that_mixture_meV_per_atom": 53}, "structure": {"cell": {"a": 7.6, "b": 8.004, "c": 10.204}, "sites": [["Cs", "4e", 0, 0.25, 0.6491], ["Ca", "4c", 0.25, 0.25, 0.25], ["Pd", "4a", 0, 0, 0], ["F", "4e", 0, 0.25, 0.3584], ["F", "4e", 0, 0.25, 1.0728], ["F", "16j", 0.1827, -0.0125, 0.1349]], "relaxed_in": "r²SCAN", "before_relaxation": {"source": "a calculated one from the Alexandria database", "space_group": "Imma", "cell": {"a": 7.833, "b": 8.43, "c": 10.391}, "sites": [["Cs", "4e", 0, 0.25, 0.6456], ["Ca", "4c", 0.25, 0.25, 0.25], ["Pd", "4a", 0, 0, 0], ["F", "4e", 0, 0.25, 0.3503], ["F", "4e", 0, 0.25, 0.9853], ["F", "16j", 0.1803, 0.0198, 0.1338]]}}, "notes_on_the_results": {"notes": ["DFT reaches this structure both by itself and after a learned potential has taken the relaxation's first steps. No distortion of lower symmetry was looked for, except any that an order of spins or orbitals brings, so the crystal may be unstable against one.", "The crystal's relaxation moved far from the starting structure.", "Through its 8 F, Ca shares edges with 2 Ca and 4 Pd. Through its 6 F, Pd shares edges with 4 Ca, and corners with 2 Pd (Pd–F–Pd 139°). That count leaves out Cs.", "The PdF₂ in the mixture lies 2 meV per atom below its usual form, which is in space group P4_2/mnm (COD 2310524).", "The band gap is indirect, from the zone-boundary point k = (0.5, 0.5, 0) to a point near k = (0.42, 0.5, 0.5). The least direct gap lies at a point near k = (0.42, 0.5, 0.5). Here k is in the reciprocal axes of the conventional cell.", "Without a U, the gap in r²SCAN of a compound with moments on an open d shell can be several times too narrow."]}, "run_times": {"relaxation_and_ground_state": ["The learned potential PET-MAD, first guess at the structure, which DFT may not use (18 atoms): 9 s on 4 vCPUs (AMD EPYC).", "r²SCAN single point, 17 runs (18 atoms): from 13 s (4×4×4 k-mesh, light settings) to 37 s (4×4×4 k-mesh, spin-polarised, light settings) on 4 vCPUs (Intel Xeon), summing to 6.9 min.", "r²SCAN single point, 32 runs: from 7 s (36 atoms, 32 k-points, spin-polarised, light settings) to 31 s (36 atoms, 72 k-points, spin-polarised) on 16 vCPUs, summing to 8.6 min.", "r²SCAN relaxation, 7 runs: from 10 s (18 atoms, 5×5×5 k-mesh, 6 steps) to 2.0 min (36 atoms, 72 k-points, spin-polarised, 9 steps) on 16 vCPUs, summing to 4.0 min.", "r²SCAN relaxation (18 atoms, 3×3×3 k-mesh, 8 steps): 41 s on 4 vCPUs (Intel Xeon).", "r²SCAN single point, 2 runs (18 atoms, 288 k-points, spin-polarised): 2.3 to 2.7 min each on 16 vCPUs (Intel Xeon).", "r²SCAN single point with band energies, 4 runs (18 atoms, 5×5×5 k-mesh, spin-polarised): from 11 s (bands at 30 k-points) to 52 s (bands at 79 k-points) on 16 vCPUs, summing to 2.1 min.", "Together these used 5.8 vCPU-hours."]}}